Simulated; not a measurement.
{"formula": "NbRu5Ga4", "space_group": "P4/mmm", "property": "plasma frequency and Fermi velocity", "method": {"name": "r²SCAN", "program": "The DFT code and BoltzTraP2 26.3.1", "known_error": "In our tests on 28 metals, its plasma frequencies missed the measured ones by 13% in the median and were mostly too high, most of all in the magnets Fe and FeSn, at 1.7 and 2.6 times the measured."}, "notes": ["BoltzTraP2 interpolated the bands from 1334 irreducible k-points. The sums over the Fermi surface are at 300 K, without spin–orbit coupling. The plasma frequency is Drude's, unscreened. All electrons are taken to have one mean free path λ, which isn't calculated. Correlations that make electrons heavier are left out.", "These are the figures of the magnetic order that is given, and can change much with that order."], "caution": "The crystal's structure or ground state is in some doubt; see the notes after the results.", "structure": {"cell": {"a": 3.065, "c": 14.905}, "sites": [["Nb", "1a", 0, 0, 0], ["Ru", "1d", 0.5, 0.5, 0.5], ["Ru", "2h", 0.5, 0.5, 0.1033], ["Ru", "2h", 0.5, 0.5, 0.3008], ["Ga", "2g", 0, 0, 0.2076], ["Ga", "2g", 0, 0, 0.4018]], "relaxed_in": "r²SCAN", "starting_structure": "a calculated one from the Alexandria database"}, "values": {"plasma_frequency_eV": 4.99, "rms_fermi_velocity_1e5_m_per_s": 4.84, "resistivity_times_mean_free_path_1e-16_ohm_m2": 12.3, "lowest_plasma_frequency_eV": 2.73, "highest_plasma_frequency_eV": 5.8, "resistivity_times_mean_free_path_along_best_axis_1e-16_ohm_m2": 9.19, "resistivity_times_mean_free_path_along_worst_axis_1e-16_ohm_m2": 38.8}, "ground_state": {"method": "r²SCAN", "program": "dft", "energy_above_hull_meV_per_atom": 68, "magnetic_order": "antiferromagnetic", "kind_of_order_is_decided_in_this_method": false}, "notes_on_the_results": {"notes": ["The plasma frequency is 5.80 eV in the ab plane and 2.73 along c, with a root mean square of 4.99. On their own k-mesh, these sums have 0.57 states per eV and atom at the Fermi level.", "The resistivity times λ is 9.19 × 10⁻¹⁶ Ω m² in the ab plane and 38.8 along c, with a harmonic mean of 12.3.", "The remaining notes are on the crystal's structure and ground state.", "The magnetic order is undecided, since the lowest states are too close to rank with confidence. Only some starts reach its moments, and DFT often gives such a metal moments that the real one lacks, so this one's may not be real."]}, "run_times": {"this_property": ["r²SCAN single point with band energies, 13 runs (20 atoms, 338 k-points, spin-polarised): from 39 s (bands at 42 k-points) to 2.1 min (bands at 320 k-points) on 16 vCPUs (AMD EPYC), summing to 20 min.", "BoltzTraP2, band interpolation and Boltzmann transport, 5 runs (20 atoms): from 8 s (44 bands, 42 irreducible k-points) to 34 s (48 bands, 1,334 irreducible k-points) on 4 vCPUs (AMD EPYC), summing to 81 s.", "Together these used 5.4 vCPU-hours."]}}